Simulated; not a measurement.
{"material": "AlN with Y on 25% of the cation sites, with the dopants filling adjacent basal planes in turn, stress-free", "wanted": "its permittivity, stiffness and piezoelectric constants", "series": ["AlN with 12 Y on cation sites, in a cell of 48 formula units, stress-free: the dopants' arrangement changes", "AlN with 12 X on cation sites, in a cell of 48 formula units, with the dopants filling adjacent basal planes in turn, stress-free: the element X changes", "AlN with n Y on cation sites, in a cell of 48 formula units, with the dopants filling adjacent basal planes in turn, stress-free: the number n changes"], "method": "Plane-wave PAW DFT in our DFT code, at 0 K, in a neutral periodic cell of 48 formula units, Al36Y12N48, with a smooth cutoff centred at 570 eV (510 in HSE06). Structures were searched with the learned potential PET-MAD, and relaxed on the forces of r²SCAN+rVV10. The cell's a and c are relaxed, and it keeps its hexagonal shape. Values in r²SCAN, PBEsol, LDA and HSE06 are each relaxed again in that functional, on its own lattice. Gaps are between the last filled and the first empty level on four k-points that include Γ, after a search for lower electronic states. Optical permittivities and Born charges are by perturbation theory, on k-points that our DFT code refines. The ions' harmonic response, the stiffness and the Berry phases are by finite differences on the k-point (¼, ¼, ¼), and in HSE06 on those four points.", "definitions": "Permittivities are relative and at fixed strain, stiffnesses are at fixed field, and piezoelectric constants are the proper ones. All are those of one domain, with no part from moving walls, hopping defects or a change of phase. Axis 3 is c, from a cation to the anion that it bonds along c, and the tensors are averaged about it. d33f = e33/C33 and e31f = e31 − e33·C13/C33 are a clamped film's, kt² = e33²/(e33² + ε₀·ε33·C33), and the sound speed is the longitudinal one at open circuit. The effective polar frequency is that at which one vibration with all the Born charges' strength would give the ions' part of the permittivity. The shifts are means along axis 3, for a field or a strain along it, and linearity is tested only there. Coordinations are Hoppe's effective ones.", "known_errors": ["Mean errors of r²SCAN+rVV10 against measurements at room temperature, with marks that were set beforehand: undoped wurtzites' stiffness, 5% on 15 values (mark 10%); undoped wurtzites' piezoelectric constants, 17% on 6 values (mark 20%); undoped wurtzites' static permittivity, 8% on 5 values (mark 15%); AlScN's stiffness, 5% on 14 values (mark 10%) and 8% on 6 changes with doping (mark 50%); AlScN's piezoelectric constants e, 10% on 11 values (mark 20%) and 22% on 2 changes with doping (mark 50%); AlScN's piezoelectric constants d, 13% on 7 values (mark 30%); d33 in wurtzite alloys other than AlScN, 57% on 4 values (mark 30%), which misses; their gain in d33, 37% on 6 changes with doping (mark 50%); AlN alloys' coupling, 36% on 7 values (mark 30%) and 65% on 2 changes with doping (mark 50%), which misses; AlN alloys' sound speed, 6% on 5 values (mark 7%) and 20% on 3 changes with doping (mark 50%); AlN alloys' static permittivity, 19% on 8 values (mark 20%); wurtzites' optical permittivity, 12% on 11 values (mark 10%) and 37% on 5 changes with doping (mark 50%), which misses.", "For AlN and its alloys alone, the sizes were off by these amounts: static permittivity −35 to +15% (9 values); constants e −13 to +24% (14 values); constants d −22 to +28% (9 values); coupling −4 to +94% (7 values); stiffness −16 to +14% (19 values); optical permittivity −6 to −3% (3 values).", "Most alloys' measured values are films' or resonators', and laboratories differ by up to about half, so that error may not all be the method's. Strained films, GaN's piezoelectric constants and hosts other than AlN, GaN and ZnO weren't checked against measurements.", "Against denser k-meshes, in three alloys, the semilocal permittivities, stiffnesses and e33 moved by 0.2% at most, and the shears' e by under 2%.", "In 8 polar cells VASP, along our DFT code's patterns of shifts, differed on average by 12.6% in the ions' part of ε33, 1.2% in e33 and 0.3% in C33.", "In 12 nitride alloys, the standard deviation between two or three quasi-random arrangements was 0 to 8% in e33, 1 to 12% in d33f and 0 to 5% in ε33."], "doubts": ["Some of these results are doubtful; see the notes after them."], "phases": {"wurtzite": {"static_permittivity_33": {"r²SCAN+rVV10": 10.11, "r²SCAN": 10.15, "PBEsol": 10.95, "LDA": 10.75, "HSE06": 9.92}, "static_permittivity_11": {"r²SCAN+rVV10": 10.69, "r²SCAN": 10.71, "PBEsol": 11.19, "LDA": 10.98, "HSE06": 10.37}, "optical_permittivity_33": {"r²SCAN+rVV10": 4.96, "r²SCAN": 4.93, "PBEsol": 5.46, "LDA": 5.4, "HSE06": 4.73}, "optical_permittivity_11": {"r²SCAN+rVV10": 5.41, "r²SCAN": 5.37, "PBEsol": 5.96, "LDA": 5.93, "HSE06": 5.07}, "gap_eV": {"r²SCAN+rVV10": 2.79, "r²SCAN": 2.84, "PBEsol": 2.29, "LDA": 2.41, "HSE06": 3.52}, "lattice_constants_A": {"r²SCAN+rVV10": [3.245, 5.302], "r²SCAN": [3.25, 5.309], "PBEsol": [3.251, 5.292], "LDA": [3.223, 5.257], "HSE06": [3.251, 5.287]}, "no_value": {"r²SCAN+rVV10": "It's unstable against some strain, so nothing that rests on its stiffness is given.", "r²SCAN": "It's unstable against some strain, so nothing that rests on its stiffness is given.", "PBEsol": "It's unstable against some strain, so nothing that rests on its stiffness is given.", "LDA": "It's unstable against some strain, so nothing that rests on its stiffness is given.", "HSE06": "It's unstable against some strain, so nothing that rests on its stiffness is given."}, "what_explains_them_in_r²SCAN+rVV10": {"c_over_a": 1.634, "mean_u": 0.3777, "least_and_most_buckling_of_a_column_A": [0.53, 0.77], "volume_per_cation_site_A3": 24.18, "density_g_per_cm3": 3.879, "by_element": {"Y": {"coordination": 3.7, "bond_A": 2.144, "bader_charge_e": 1.84, "born_charge_11_33_e": [3.48, 2.46], "shift_against_N_pm_per_MV_per_cm": 0.26}, "Al": {"coordination": 4.0, "bond_A": 1.931, "bader_charge_e": 2.49, "born_charge_11_33_e": [2.56, 2.83], "shift_against_N_pm_per_MV_per_cm": 0.23}, "N": {"coordination": 3.7, "bond_A": 1.964, "bader_charge_e": -2.32, "born_charge_11_33_e": [-2.79, -2.74]}}, "effective_polar_frequency_11_33_per_cm": [548, 557], "ions'_part_of_the_permittivity_33": {"linear": 5.15, "between fields of ±1 MV/cm": 5.16}}}}, "changes": {"from": "AlN with Y on 25% of the cation sites, stress-free", "the wurtzite phase's static permittivity along c": {"r²SCAN+rVV10": -2.38, "r²SCAN": -2.41, "PBEsol": -2.39, "LDA": -2.29, "HSE06": -2.57, "methods_agree_on_the_sign": "yes"}}, "r²SCAN+rVV10_structure_of_the_wurtzite_phase": {"cell_A": [[9.735, 0.0, 0.0], [0.0, 11.241, 0.0], [0.0, 0.0, 10.605]], "fractional_positions": {"Y": "0.9999 0.9999 0.9979; 0.1666 0.2499 0.9979; 0.9999 0.4999 0.9979; 0.1666 0.7499 0.9979; 0.3332 0.9999 0.9979; 0.4999 0.2499 0.9979; 0.3332 0.4999 0.9979; 0.4999 0.7499 0.9979; 0.6666 0.9999 0.9979; 0.8332 0.2499 0.9979; 0.6665 0.4999 0.9979; 0.8332 0.7499 0.9979", "Al": "0.0001 0.1667 0.2726; 0.1668 0.4167 0.2726; 0.0001 0.0000 0.5006; 0.1667 0.2500 0.5006; 0.9999 0.1667 0.7290; 0.1666 0.4167 0.7290; 0.0001 0.6667 0.2726; 0.1668 0.9167 0.2726; 0.0001 0.5000 0.5006; 0.1667 0.7500 0.5006; 0.9999 0.6667 0.7290; 0.1666 0.9167 0.7290; 0.3334 0.1667 0.2726; 0.5001 0.4167 0.2726; 0.3334 0.0000 0.5006; 0.5001 0.2500 0.5006; 0.3333 0.1667 0.7290; 0.4999 0.4167 0.7290; 0.3334 0.6667 0.2726; 0.5001 0.9167 0.2726; 0.3334 0.5000 0.5006; 0.5001 0.7500 0.5006; 0.3333 0.6667 0.7290; 0.4999 0.9167 0.7290; 0.6668 0.1667 0.2726; 0.8334 0.4167 0.2726; 0.6667 0.0000 0.5006; 0.8334 0.2500 0.5006; 0.6666 0.1667 0.7290; 0.8333 0.4167 0.7290; 0.6668 0.6667 0.2726; 0.8334 0.9167 0.2726; 0.6667 0.5000 0.5006; 0.8334 0.7500 0.5006; 0.6666 0.6667 0.7290; 0.8333 0.9167 0.7290", "N": "0.0001 0.0001 0.2195; 0.1668 0.2501 0.2195; 0.0001 0.1667 0.4509; 0.1667 0.4167 0.4509; 0.9999 0.0000 0.6793; 0.1666 0.2500 0.6793; 0.9999 0.1666 0.9056; 0.1666 0.4166 0.9056; 0.0001 0.5001 0.2195; 0.1668 0.7501 0.2195; 0.0001 0.6667 0.4509; 0.1667 0.9167 0.4509; 0.9999 0.5000 0.6793; 0.1666 0.7500 0.6793; 0.9999 0.6666 0.9056; 0.1666 0.9166 0.9056; 0.3335 0.0001 0.2195; 0.5001 0.2501 0.2195; 0.3334 0.1667 0.4509; 0.5001 0.4167 0.4509; 0.3333 0.0000 0.6793; 0.4999 0.2500 0.6793; 0.3332 0.1666 0.9056; 0.4999 0.4166 0.9056; 0.3335 0.5001 0.2195; 0.5001 0.7501 0.2195; 0.3334 0.6667 0.4509; 0.5001 0.9167 0.4509; 0.3333 0.5000 0.6793; 0.4999 0.7500 0.6793; 0.3332 0.6666 0.9056; 0.4999 0.9166 0.9056; 0.6668 0.0001 0.2195; 0.8335 0.2501 0.2195; 0.6667 0.1667 0.4509; 0.8334 0.4167 0.4509; 0.6666 0.0000 0.6793; 0.8333 0.2500 0.6793; 0.6666 0.1666 0.9056; 0.8332 0.4166 0.9056; 0.6668 0.5001 0.2195; 0.8335 0.7501 0.2195; 0.6667 0.6667 0.4509; 0.8334 0.9167 0.4509; 0.6666 0.5000 0.6793; 0.8333 0.7500 0.6793; 0.6666 0.6666 0.9056; 0.8332 0.9166 0.9056"}}, "notes_on_the_results": {"doubts": ["In r²SCAN+rVV10, r²SCAN, PBEsol, LDA and HSE06 the wurtzite cell would deform if it were wholly free, so its permittivity is only that of a held cell."]}, "run_times": ["one phase's search with PET-MAD, and its r²SCAN+rVV10 relaxations in our DFT code, 2 runs (96 atoms): 209 to 277 s each on 4 vCPUs (AMD EPYC).", "r²SCAN+rVV10 relaxations and responses to fields and strains, for 1 phase, in our DFT code (96 atoms): 1,414 s on 16 vCPUs (Intel Xeon).", "the phases relaxed again in r²SCAN, in our DFT code, with steps from PET-MAD (96 atoms): 73 s on 8 vCPUs (Intel Xeon).", "r²SCAN relaxations and responses to fields and strains, for 1 phase, in our DFT code (96 atoms): 1,891 s on 16 vCPUs (Intel Xeon).", "the phases relaxed again in PBEsol, in our DFT code, with steps from PET-MAD (96 atoms): 145 s on 8 vCPUs (Intel Xeon).", "PBEsol relaxations and responses to fields and strains, for 1 phase, in our DFT code (96 atoms): 1,135 s on 16 vCPUs (Intel Xeon).", "the phases relaxed again in LDA, in our DFT code, with steps from PET-MAD (96 atoms): 279 s on 8 vCPUs (Intel Xeon).", "LDA relaxations and responses to fields and strains, for 1 phase, in our DFT code (96 atoms): 439 s on 16 vCPUs (Intel Xeon).", "HSE06 relaxations and responses to fields and strains, for 1 phase, in our DFT code (96 atoms): 4,451 s on 16 vCPUs (AMD EPYC)."]}